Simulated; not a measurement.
{"formula": "MgSb2O4", "space_group": "P4_2/mbc", "property": "point defect", "of": {"defect": "Sb on Mg's site"}, "method": {"name": "r²SCAN supercell at one k-point, searched from several starting structures in PBEsol, corrected for its size, and set against HSE06's band edges", "program": "VASP 6.6.1, with our DFT code for the band edges and the permittivity, and pydefect 0.10.1 for the correction", "known_error": "This sort of defect wasn't checked systematically, but donors' levels deeper than 0.1 eV were 0.4 eV from measured ones on average, and anion vacancies' 0.6 eV; formation energies were 0.5 eV off for Schottky and Frenkel pairs, nearly all in halides, and a like calculation of neutral oxygen vacancies was 0.8 eV off."}, "notes": ["Charges from +3 to −1 were calculated, in a supercell of 56 atoms whose images lie 10.4 Å apart. There, at one mean-value k-point, away from Γ, VASP relaxed 17 defect structures with PBEsol, and then, with r²SCAN, the best at each charge that the defect held. A relaxation stops, often at its first step in the second functional, once it is predicted to gain under 4 meV more in the first or 8 meV in the second, and that gain is counted. One that runs out of steps may have up to 50 meV left. The size correction (after Kumagai and Oba) uses a static permittivity of 8.3 to 10.5 by axis.", "The remaining notes are on the crystal's structure and ground state.", "The gap in r²SCAN is typically 20 to 30% too narrow, by our tests."], "caution": "Some of these results are doubtful; see the notes after them.", "values": {"host_band_gap_eV": 3.42, "stable_charges": [3, 1, -1], "transition_levels": [{"charges": "+3/+1", "above_valence_band_eV": 1.79, "below_conduction_band_eV": 1.63}, {"charges": "+1/-1", "above_valence_band_eV": 2.85, "below_conduction_band_eV": 0.57}], "formation_energy_with_fermi_level_at_valence_band_top_eV": {"+3": -3.73, "+2": -1.65, "+1": -0.14, "0": 3.06, "-1": 5.57}, "formation_energy_with_fermi_level_in_mid_gap_eV": 1.41, "growth_for_these_energies": {"favours_the_defect": "most", "chemical_potentials_from_elements_at_0_K_eV": {"Sb": 0.0, "Mg": -4.0}, "in_equilibrium_with": ["elemental Sb", "solid Sb₂O₃ from the Materials Project"]}, "opposite_growth": {"chemical_potentials_from_elements_at_0_K_eV": {"Sb": -0.41, "Mg": -3.74}, "in_equilibrium_with": ["solid Mg₄Sb₂O₉ from Alexandria", "solid MgO from the Materials Project"], "adds_to_formation_energy_eV": 0.67}, "capture_of_a_carrier": {"charge_before": 2, "captures": "electron", "zero_phonon_line_eV": 1.91, "relaxation_energy_eV": 1.09, "mean_phonon_energy_meV": 52, "huang_rhys_factor": null, "classical_barrier_to_nonradiative_capture_eV": 0.16, "emission_peak_if_radiative_eV": 0.82, "emission_width_at_300_K_eV": 0.64}}, "structure": {"cell": {"a": 8.506, "c": 5.957}, "sites": [["Mg", "4d", 0, 0.5, 0.25], ["Sb", "8h", 0.1651, 0.1751, 0], ["O", "8g", 0.1773, 0.6773, 0.25], ["O", "8h", 0.1341, 0.4002, 0]], "relaxed_in": "r²SCAN", "starting_structure": "a calculated one from the Materials Project"}, "ground_state": {"method": "r²SCAN", "program": "our DFT code", "energy_above_hull_meV_per_atom": 0, "magnetic_order": "none"}, "notes_on_the_results": {"notes": ["Aligned by the mean electrostatic potential, HSE06's valence-band top lies 0.44 eV below r²SCAN's, and its conduction-band bottom 0.18 eV above r²SCAN's, whose gap is 2.81 eV with the supercell's settings. These values leave out spin–orbit coupling, which narrows the ground state's gap by 0.02 eV. Unless it is said below, a deep level stays put while those edges move, so its depth changes by that edge's shift.", "The level (+3/+1) takes more than one electron at once (negative U), and there the charge +2 lies 0.28 eV higher. The level (+1/−1) takes more than one electron at once (negative U), and there the charge 0 lies 0.35 eV higher.", "At a charge of +3, it has 6 O at 1.97 to 2.07 Å, where Mg had 6 O at 2.06 to 2.13 Å. At a charge of +1, it has 5 O at 2.03 to 2.35 Å, where Mg had 6 O at 2.06 to 2.13 Å (of which 1 O is now 2.71 Å away), and 2 O atoms have moved 0.6 to 0.7 Å off their sites. At a charge of −1, it has 4 O at 2.02 to 2.41 Å, where Mg had 6 O at 2.06 to 2.13 Å (of which 2 O are now 2.67 to 2.92 Å away), and lies 0.6 Å off the site, and one O atom has moved 1.4 Å off its site.", "At a charge of +2 the defect can capture an electron from the conduction-band bottom, which frees 1.91 eV. The atoms then move, by 7.1 amu^½ Å in mass-weighted distance, and give 1.09 eV to phonons, so the emission peaks at 0.82 eV. Of that relaxation, 0.18 eV is the correction for the cell's size, mostly for the ions' polarisation beyond it. The motion and its forces are only those within the cell. By the forces that set off that motion, the phonons' mean energy is 52 meV, and so the Huang–Rhys factor is 21. That makes the band 0.56 eV wide at half its height in the cold, and 0.64 eV at 300 K. The two states' parabolas cross 0.16 eV up, which is the classical barrier to capture without light. Any error in HSE06's gap passes into these energies. This capture is at the level (+2/+1), 1.52 eV above the valence-band top and 1.91 eV below the conduction-band bottom. That isn't among the levels above, since the state at a charge of +2 misses being stable by 0.28 eV where it comes nearest. In that state, with one unpaired electron, it has 6 O at 2.09 to 2.18 Å, where Mg had 6 O at 2.06 to 2.13 Å. Stiff modes rule the phonons' mean energy, and far softer ones the atoms' motion, so that Huang–Rhys factor can't be trusted. In our tests in GaN, this method's emission peaks were 0.15 to 0.9 eV too low.", "O₂ is taken as no richer than at 1000 K and 1 bar, and all else is at 0 K. With the Fermi level less than 1.24 eV above the valence-band top its energy is below zero, so it would form until it had pushed the Fermi level back.", "The size correction reaches 2.4 eV, so the energy at a charge of +3 is less sure. Only the nearest neighbours are listed, so longer bonds may be left out. HSE06 often makes so wide a gap too narrow, by a few tenths of an eV or, in the widest, by over 2 eV, so levels may lie further from one edge or both than is given, and one just inside the true gap may be missed. The edges' error also passes into the formation energies of charged states, and of those with a shallow or localised carrier."]}, "run_times": {"this_property": ["Our DFT code, r²SCAN single point (28 atoms, 24 k-points): 15 s on 4 vCPUs (Intel Xeon Platinum 8175M).", "Our DFT code, HSE06 single point (28 atoms, 36 k-points): 1.9 min on 16 vCPUs (AMD EPYC).", "Our DFT code, r²SCAN single point with band energies (28 atoms, 54 k-points, bands at 4 k-points): 14 s on 4 vCPUs (Intel Xeon 6975P-C).", "Our DFT code, r²SCAN DFPT Γ-point phonons, permittivity and Born charges with their ground state (28 atoms, 54 k-points, further k-points of its own for the field's response): 5.7 min on 4 vCPUs (AMD EPYC 9R45).", "pydefect, finite-size charge corrections, 20 runs: 2 to 4 s each on 4 vCPUs, summing to 50 s.", "Its runs, timed or not, include those on the perfect crystal, and any on an element, but not those behind its hull of competing phases."]}}